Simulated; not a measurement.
{"material": "amorphous B₅₇Ca₁₈Si₁₆Al₉ oxide", "family": "silicate glasses and oxynitrides", "design": {"base": "B", "second": "Al", "second_percent": 9, "third": "Si", "third_percent": 16, "fourth": "Ca", "fourth_percent": 18, "nitrogen": 0}, "nominal_atomic_percent": {"Al": 3.61, "B": 22.89, "Ca": 7.23, "O": 59.84, "Si": 6.43}, "method": "One cell of this glass, which learned potentials quenched from the melt and DFT then relaxed. One cell's values scatter about the glass's. Springs kept the hot anions from pairing. So fast a quench leaves more disorder than a real glass has, and the composition may really crystallise or unmix. VASP then calculated the cells in r²SCAN+rVV10 at one k-point, without spin. A cell counts as relaxed if no force is over 0.15 eV/Å. A learned potential proposes how the ions follow a strain or a field, and directions in which it slides are pinned. That can leave one cell's modulus a fifth too high. The moduli are Voigt's averages, an upper bound. Neighbours are counted within 1.32 times the cation's usual distance to its three nearest anions, and their means are over the cations. The mean bond length averages each kind of bond's median. The formation energy is from the elements' crystals and molecules, whose runs had their own cutoff and k-meshes, with no correction. The electrons' responses are plain r²SCAN's. The spectrum is of independent electrons on a finer mesh, with the empty bands raised by HSE06's shift. Tauc's line is fitted where α is 30,000 to 200,000 per cm, and no gap is given where it ends well below the cells' lowest transitions. The index is at 633 nm, from ε∞ in a finite field, with that spectrum's dispersion.", "check_against_measurements": {"summary": "Against measurements on dense films and bulk glasses of oxides and oxynitrides, this method's mean error, and its root-mean-square error in a change, were: density 1% low and 5% (45 cases); Young's modulus 18% low and 21% (29 cases); index 1% high and 3% (34 cases); dielectric constant κ 3% low and 37% (76 cases); Tauc gap 13% low and 23% (31 cases, and 1 with no value). Over amorphous materials of all sorts, they were 1% high and 2% for 50 bond lengths, and 1% high and 13% for 53 coordination numbers. No formation energy or thermal conductivity was compared.", "properties": {"density": {"bar": "met", "least_change_taken_as_resolved": "12%"}, "Young's modulus": {"bar": "missed, with an error in a change of 21% (23% among films), against a bar of 11% and 64% for predicting no change", "least_change_taken_as_resolved": "26%"}, "refractive index": {"bar": "missed, with an error in a change of 4.1% among films, against a bar of 3.5% and 19% for predicting no change", "least_change_taken_as_resolved": "7%"}, "dielectric constant κ": {"bar": "missed, with an error in a change of 37% (45% among films), against a bar of 15% and 90% for predicting no change", "least_change_taken_as_resolved": "57%"}, "Tauc gap": {"bar": "missed, with an error in a change of 23%, against a bar of 9% and 39% for predicting no change", "least_change_taken_as_resolved": "26%"}, "mean bond length": {"bar": "missed, with an error in a change of 2.7% among films, against a bar of 2% and 22% for predicting no change", "least_change_taken_as_resolved": "4%"}, "mean coordination number": {"bar": "missed, with an error in a change of 13% (15% among films), against a bar of 10% and 69% for predicting no change", "least_change_taken_as_resolved": "17%"}}}, "atoms_in_the_cell": {"Al": 4, "B": 22, "Ca": 7, "O": 58, "Si": 6}, "density_g_per_cm3": 2.241, "youngs_modulus_gpa": 45.004, "mean_coordination": 3.872, "mean_bond_length_angstrom": 1.743, "formation_energy_ev_per_atom": -2.835, "static_dielectric_constant": 5.512, "refractive_index": 1.526, "tauc_gap_ev": 6.844, "bulk_modulus_gpa": 35.961, "shear_modulus_gpa": 17.424, "electronic_dielectric_constant": 2.298, "hse06_gap_between_levels_at_gamma_ev": 5.492, "failures": [], "structure_from_the_learned_potential": {"cubic_cell_side_angstrom": 10.86, "positions_angstrom": {"Al": [[0.458, 9.824, 7.162], [2.171, 4.223, 0.706], [4.316, 0.736, 8.805], [0.179, 1.166, 9.288]], "B": [[10.047, 6.038, 7.715], [6.255, 2.955, 3.661], [3.667, 5.491, 2.902], [7.94, 5.714, 6.383], [3.084, 8.795, 7.058], [10.834, 2.038, 3.188], [2.3, 1.536, 0.06], [6.365, 1.559, 5.755], [7.039, 0.891, 0.178], [1.019, 7.664, 4.075], [2.598, 9.145, 2.764], [9.245, 7.739, 0.671], [4.187, 0.584, 5.827], [1.448, 5.799, 7.68], [4.703, 7.797, 2.557], [9.934, 8.442, 5.492], [5.18, 8.946, 8.462], [7.648, 5.136, 3.84], [4.546, 5.664, 5.188], [5.736, 5.415, 7.379], [3.354, 7.763, 4.835], [6.655, 2.208, 8.254]], "Ca": [[6.376, 9.177, 0.004], [4.929, 2.616, 0.533], [8.496, 9.517, 8.633], [8.893, 3.319, 2.094], [0.494, 10.578, 1.79], [1.359, 4.73, 4.355], [4.866, 0.034, 2.871]], "O": [[2.416, 2.513, 1.033], [9.943, 1.379, 2.406], [4.266, 8.362, 7.626], [2.539, 5.955, 8.46], [1.153, 0.825, 10.744], [0.663, 4.6, 10.795], [5.588, 1.976, 9.037], [5.377, 2.381, 2.875], [10.025, 6.606, 0.466], [9.273, 8.173, 2.018], [2.828, 10.208, 2.021], [4.768, 10.006, 9.276], [6.982, 4.109, 3.192], [10.559, 10.55, 8.573], [6.767, 2.524, 4.884], [0.39, 8.386, 5.147], [1.097, 1.283, 3.597], [0.801, 0.224, 5.993], [8.503, 5.83, 3.026], [0.084, 6.64, 3.535], [7.646, 3.073, 8.668], [5.985, 0.501, 0.945], [8.846, 4.299, 0.015], [8.576, 8.378, 10.611], [6.438, 8.524, 8.627], [1.271, 4.662, 6.886], [3.101, 8.839, 5.67], [3.387, 1.368, 10.131], [7.42, 2.295, 0.371], [7.49, 5.368, 5.143], [1.978, 9.149, 7.722], [9.714, 9.019, 6.692], [8.95, 7.986, 4.62], [5.602, 8.579, 2.034], [5.065, 4.984, 6.245], [6.803, 1.577, 7.034], [9.271, 5.965, 6.594], [3.951, 4.923, 4.158], [2.598, 4.963, 2.254], [3.293, 3.496, 7.976], [1.348, 8.646, 2.991], [10.699, 3.355, 3.482], [3.87, 0.748, 7.106], [5.5, 0.562, 5.311], [7.047, 5.788, 7.388], [3.546, 4.497, 10.471], [1.956, 2.618, 5.71], [3.262, 0.576, 4.8], [4.497, 6.445, 2.363], [9.709, 5.444, 8.876], [3.703, 8.464, 3.408], [7.645, 0.159, 10.122], [0.411, 6.678, 7.655], [1.0, 2.268, 8.209], [4.523, 7.002, 5.15], [2.193, 6.942, 4.527], [5.137, 5.302, 8.592], [9.769, 2.097, 9.966]], "Si": [[8.441, 2.9, 10.063], [1.724, 1.098, 5.088], [3.63, 4.803, 8.893], [1.877, 3.145, 7.258], [9.428, 7.175, 3.291], [10.116, 5.273, 10.445]]}}, "structure_relaxed_by_dft": {"cubic_cell_side_angstrom": 10.848, "positions_angstrom": {"Al": [[0.445, 9.814, 7.167], [2.17, 4.209, 0.724], [4.296, 0.736, 8.797], [0.171, 1.171, 9.282]], "B": [[10.065, 6.026, 7.679], [6.226, 2.956, 3.659], [3.676, 5.488, 2.917], [7.943, 5.721, 6.363], [3.061, 8.778, 7.074], [10.813, 2.032, 3.179], [2.285, 1.522, 0.073], [6.342, 1.547, 5.752], [7.032, 0.898, 0.177], [1.026, 7.649, 4.072], [2.596, 9.156, 2.767], [9.235, 7.74, 0.638], [4.176, 0.559, 5.818], [1.468, 5.801, 7.674], [4.708, 7.807, 2.57], [9.921, 8.426, 5.483], [5.174, 8.923, 8.448], [7.633, 5.134, 3.827], [4.559, 5.667, 5.201], [5.752, 5.428, 7.4], [3.359, 7.764, 4.837], [6.632, 2.202, 8.246]], "Ca": [[6.367, 9.174, 10.845], [4.911, 2.598, 0.543], [8.475, 9.522, 8.604], [8.892, 3.322, 2.078], [0.477, 10.554, 1.783], [1.36, 4.715, 4.355], [4.88, 0.025, 2.875]], "O": [[2.399, 2.498, 1.049], [9.923, 1.376, 2.386], [4.245, 8.329, 7.632], [2.554, 5.947, 8.466], [1.131, 0.813, 10.742], [0.665, 4.586, 10.8], [5.563, 1.979, 9.032], [5.345, 2.383, 2.872], [10.024, 6.618, 0.42], [9.268, 8.167, 1.993], [2.825, 10.214, 2.014], [4.768, 9.997, 9.254], [6.971, 4.099, 3.184], [10.526, 10.553, 8.563], [6.729, 2.529, 4.89], [0.394, 8.347, 5.158], [1.077, 1.265, 3.598], [0.793, 0.212, 5.992], [8.49, 5.826, 3.005], [0.089, 6.626, 3.514], [7.626, 3.072, 8.648], [5.976, 0.5, 0.936], [8.825, 4.32, 0.0], [8.555, 8.382, 10.573], [6.436, 8.504, 8.609], [1.282, 4.653, 6.889], [3.073, 8.829, 5.683], [3.37, 1.348, 10.131], [7.407, 2.307, 0.366], [7.474, 5.379, 5.128], [1.959, 9.141, 7.744], [9.692, 9.01, 6.681], [8.943, 7.983, 4.593], [5.61, 8.591, 2.047], [5.069, 5.003, 6.272], [6.776, 1.554, 7.033], [9.283, 5.951, 6.558], [3.971, 4.917, 4.171], [2.613, 4.95, 2.263], [3.312, 3.493, 7.965], [1.347, 8.655, 3.005], [10.683, 3.354, 3.471], [3.857, 0.731, 7.097], [5.493, 0.536, 5.298], [7.066, 5.805, 7.388], [3.541, 4.467, 10.47], [1.957, 2.604, 5.707], [3.25, 0.551, 4.787], [4.489, 6.46, 2.38], [9.749, 5.402, 8.836], [3.704, 8.478, 3.421], [7.645, 0.174, 10.103], [0.433, 6.684, 7.628], [1.026, 2.253, 8.216], [4.535, 7.01, 5.152], [2.208, 6.925, 4.507], [5.156, 5.303, 8.618], [9.763, 2.132, 9.943]], "Si": [[8.423, 2.917, 10.042], [1.718, 1.082, 5.082], [3.645, 4.795, 8.897], [1.89, 3.137, 7.256], [9.421, 7.165, 3.266], [10.118, 5.267, 10.417]]}}, "run_times": ["melt and quench on the learned potential PET-MAD-S 1.6 (with VASP's single points, to correct its pressure), 6 runs (97 to 100 atoms): 7,394 to 7,625 s each on 4 vCPUs (AMD EPYC).", "r²SCAN+rVV10 relaxation in VASP, 6 runs (97 to 100 atoms): 274 to 1,014 s each on 16 vCPUs (AMD EPYC, Intel Xeon).", "r²SCAN response to a field in VASP, 4 runs (97 to 100 atoms): 822 to 1,621 s each on 16 vCPUs (AMD EPYC, Intel Xeon).", "r²SCAN+rVV10 force constants in VASP, 4 runs (97 to 100 atoms): 524 to 769 s each on 16 vCPUs (AMD EPYC).", "r²SCAN+rVV10 elastic constants in VASP, 6 runs (97 to 100 atoms): 642 to 1,297 s each on 16 vCPUs (AMD EPYC, Intel Xeon).", "HSE06 levels in VASP, 4 runs (97 to 100 atoms): 101 to 149 s each on 16 vCPUs (AMD EPYC, Intel Xeon).", "r²SCAN optical spectrum in VASP, 4 runs (97 to 100 atoms): 420 to 781 s each on 16 vCPUs (AMD EPYC, Intel Xeon).", "r²SCAN response to a field in VASP (again, by damped steps, as the Born charges had missed their sum rule) (100 atoms): 2,201 s on 16 vCPUs (AMD EPYC)."]}